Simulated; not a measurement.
{"formula": "Sc4HfAl5", "space_group": "P4/mmm", "property": "magnetic moments under pressure", "method": {"name": "r²SCAN, from cells of slightly less and more volume with the shape and atoms relaxed, at 0 K", "program": "dft", "known_error": "In our tests of r²SCAN on three strongly magnetic metals, the net moment's fall with pressure was within 12% of the measured one in two of them, but three times too small in YFe₂, and in 29 crystals whose d ln m/d ln V was 1 or more, another meta-GGA found no magnetic order in half, and typically differed by a factor of two in the rest."}, "notes": ["The values leave out spin–orbit coupling."], "caution": "The crystal's structure or ground state is in some doubt; see the notes after the results.", "structure": {"cell": {"a": 3.037, "c": 20.793}, "sites": [["Sc", "2g", 0, 0, 0.1991], ["Sc", "2g", 0, 0, 0.3996], ["Hf", "1a", 0, 0, 0], ["Al", "1d", 0.5, 0.5, 0.5], ["Al", "2h", 0.5, 0.5, 0.0979], ["Al", "2h", 0.5, 0.5, 0.2994]], "relaxed_in": "r²SCAN", "starting_structure": "a calculated one from the Alexandria database"}, "values": {"log_moment_slope_with_log_volume": 1.12, "hydrostatic_bulk_modulus_GPa": 87.6}, "ground_state": {"method": "r²SCAN", "program": "dft", "energy_above_hull_meV_per_atom": 22, "magnetic_order": "antiferromagnetic", "kind_of_order_is_decided_in_this_method": false}, "notes_on_the_results": {"notes": ["With 2% less and more volume (steps of 0.02 in ln V), and the shape and atoms relaxed, in the same magnetic order, the pressure changes by +1.82 and −1.68 GPa, which is a bulk modulus of 87.6 GPa. Each 1% of volume changes a by 0.34% and c by 0.32%.", "The integral of the spin density's size, which is 0.16 μB per atom, changes by −2.15% when squeezed and by +2.32% when stretched, so d ln m/d ln V is 1.12.", "The remaining notes are on the crystal's structure and ground state.", "The magnetic order is undecided, since the lowest states are too close to rank with confidence. DFT often gives a metal weak moments that the real one lacks, so this one's may not be real."]}, "run_times": {"this_property": ["r²SCAN relaxation in a fixed cell, 5 runs (10 atoms, 512 k-points, spin-polarised): from 10 s (1 step) to 53 s (3 steps) on 16 vCPUs, summing to 2.2 min."]}}